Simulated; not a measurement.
{"formula": "Ti2WZn", "space_group": "Fm-3m", "property": "orbital make-up of the electronic states", "method": {"name": "r²SCAN, with Löwdin's projections of the states", "program": "our DFT code", "known_error": "In our tests on 61 crystals, our DFT code and VASP agreed within 0.05 eV on a centre and 1 point on a share nine times in ten, but another choice of orbitals often changes a share by 10 to 60% of itself, and typically moves a centre by 0.1 eV, or by 0.3 for an early metal's d and 0.7 for a metal's p."}, "notes": ["Our DFT code projects the states on free atoms' orbitals, made orthogonal by Löwdin's method, and our own script averages over energy, so counts and shares are approximate.", "A shell's centre is the mean energy of the middle 80% of its filled states, over all its element's atoms, and its marks are the means around their 10% and 90% points. Its count includes its share of the bonds, so a formally empty shell has one too.", "In our tests against measurement (in arXiv:1505.05245 and arXiv:2007.11150), r²SCAN put the d states of Zn and Cd 1.6 to 3.2 eV too high.", "Energies are from the Fermi level, and states are counted down to −17 eV. A shell may have gaps between its marks, so its centre is a mean and needn't be a level. Weight in a distant band can pull a mark far out, and the centre too.", "Densities of states are of both spins, and are converged to about 5%, except beside narrow peaks and in dips. Those at the Fermi level are averaged over about 0.1 eV, so beside a steep edge they take in its tail.", "The rest of the states lies in shells that aren't named, such as most elements' outer s, or in no orbital, as between the atoms. Most metals' empty p shells aren't projected on, so their neighbours' counts and shares take in part of that weight.", "These states are calculated without spin–orbit coupling, which would split W 5d."], "structure": {"cell": {"a": 6.289}, "sites": [["Ti", "8c", 0.25, 0.25, 0.25], ["W", "4a", 0, 0, 0], ["Zn", "4b", 0.5, 0.5, 0.5]], "relaxed_in": "r²SCAN", "starting_structure": "a calculated one from the Alexandria database"}, "values": {"filled_shells": {"Ti 3d": {"electrons_per_atom": 2.9, "centre_eV": -1.57, "lower_mark_eV": -3.8, "upper_mark_eV": -0.3}, "W 5d": {"electrons_per_atom": 5.5, "centre_eV": -1.57, "lower_mark_eV": -3.4, "upper_mark_eV": -0.7}, "Zn 3d": {"electrons_per_atom": 9.9, "centre_eV": -7.11, "lower_mark_eV": -7.2, "upper_mark_eV": -7.0}}, "states_at_the_fermi_level_per_eV_per_atom": 0.94, "mean_states_per_eV_per_atom_in_ranges_from_the_fermi_level": {"−1.5 to 0 eV": 1.18, "−0.3 to 0 eV": 0.92, "0 to 0.3 eV": 0.76, "0 to 1.5 eV": 0.82}, "shares_at_the_fermi_level_percent": {"Ti 3d": 56, "W 5d": 15, "Zn 3d": 1, "the rest": 28}, "states_at_the_fermi_level_per_eV_per_atom_of_its_element": {"Ti 3d": 1.06, "W 5d": 0.57, "Zn 3d": 0.028}}, "ground_state": {"method": "r²SCAN", "program": "our DFT code", "energy_above_hull_meV_per_atom": 78, "magnetic_order": "none"}, "notes_on_the_results": {"notes": ["Within 1.5 eV of the Fermi level the density of states, per eV and atom and averaged over about 0.1 eV, is highest (2.28) at −1.15 eV. It stays above half of that from −1.33 to −0.83 eV. Within 1.5 eV of the Fermi level it is lowest (0.24) at +0.85 eV."]}, "run_times": {"this_property": ["Our DFT code, r²SCAN single point with density of states (4 atoms, 10×10×10 k-mesh, 18×18×18 k-mesh for the density of states): 19 s on 4 vCPUs (Intel Xeon)."]}}